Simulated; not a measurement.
{"formula": "VPd4Al", "space_group": "P4/mmm", "property": "relaxed structure and formation energy", "method": {"name": "r²SCAN", "program": "dft", "known_error": "On magnetic metals in our tests, it missed measured formation enthalpies by 0.08 eV per atom and volumes by 2% on average. Its competing phases and elements may have used any of our builds. Put on one zero, their energies agreed within 0.13 meV per atom in nine of ten, but about one magnetic run in fifty ended in another state."}, "notes": ["A learned potential took the relaxation's first steps, and DFT finished it. No distortion of lower symmetry was looked for, except any that an order of spins or orbitals brings, so the crystal may be unstable against one.", "The hull is built from a list of measured and predicted phases of these elements, in the same method. Most of those were relaxed by a learned potential and then loosely by DFT, which in a few left the potential's cell as it was.", "In our tests the cohesive energies of 22 transition metals missed by 0.4 eV per atom on average, and a compound carries its elements' errors in proportion.", "The states at the Fermi level are averaged over about 0.1 eV.", "A label such as Pd1 counts that element's sites, in the structure's order.", "The formation energy is relative to bcc V, fcc Pd (ferromagnetic in r²SCAN, unlike the real metal; the moments lower that metal by about 10 meV per Pd atom) and fcc Al.", "Our list of phases has no other structure of this formula, so none was compared.", "r²SCAN can give a metal moments that are too large, or that the real one lacks, and can choose the wrong order."], "caution": "Some of these results are doubtful; see the notes after them.", "values": {"formation_energy_eV_per_atom": -0.524, "energy_above_hull_meV_per_atom": 47, "cohesive_energy_eV_per_atom": 4.63, "band_gap_eV": 0.0, "states_at_fermi_level_per_eV_per_atom": 0.62, "unenhanced_sommerfeld_coefficient_mJ_per_K2_per_mol_of_atoms": 1.45, "density_g_per_cm3": 9.62, "volume_Å3_per_atom": 14.49, "magnetic_order": "antiferromagnetic", "kind_of_order_is_decided_in_this_method": true, "net_moment_μB_per_formula_unit": 0.0, "dimensions_of_bonding": 3, "is_polar": false, "nearest_neighbours_Å": {"Pd–Al": 2.57, "V–Pd": 2.68}, "neighbours": {"V": "8 Pd at 2.68 Å and 4 V at 2.82 Å [cuboctahedron]", "Pd1": "4 Al at 2.57 Å and 8 Pd (4 at 2.82 and 4 at 2.87 Å)", "Pd2": "4 V at 2.68 Å and 8 Pd (4 at 2.82 and 4 at 2.87 Å) [cuboctahedron]", "Al": "8 Pd at 2.57 Å and 4 Al at 2.82 Å [cuboctahedron]"}, "lowest_mixture_of_other_formulas": [{"formula": "Pd2Al", "space_group": "Pnma", "share_of_atoms": 0.5, "formation_energy_eV_per_atom": -0.828, "structure_is_from": "the Materials Project"}, {"formula": "VPd2", "space_group": "Immm", "share_of_atoms": 0.5, "formation_energy_eV_per_atom": -0.314, "structure_is_from": "the Materials Project"}], "energy_above_that_mixture_meV_per_atom": 47}, "structure": {"cell": {"a": 2.822, "c": 10.916}, "sites": [["V", "1a", 0, 0, 0], ["Pd", "2g", 0, 0, 0.3521], ["Pd", "2h", 0.5, 0.5, 0.1633], ["Al", "1d", 0.5, 0.5, 0.5]], "relaxed_in": "r²SCAN", "before_relaxation": {"source": "a calculated one from the Alexandria database", "space_group": "P4/mmm", "cell": {"a": 2.835, "c": 10.973}, "sites": [["V", "1a", 0, 0, 0], ["Pd", "2g", 0, 0, 0.3513], ["Pd", "2h", 0.5, 0.5, 0.1602], ["Al", "1d", 0.5, 0.5, 0.5]]}}, "notes_on_the_results": {"notes": ["In its magnetic order, a distortion strains the crystal by up to 0.3%, which is averaged out in the structure that is given."]}, "run_times": {"relaxation_and_ground_state": ["The learned potential PET-OMat, first guess at the structure, which DFT may not use (6 atoms): 12 s on 4 vCPUs (AMD EPYC).", "r²SCAN single point, 8 runs: from 6 s (6 atoms, 512 k-points, light settings) to 29 s (12 atoms, 256 k-points, spin-polarised, light settings) on 4 vCPUs, summing to 1.9 min.", "r²SCAN single point, 7 runs (spin-polarised): from 8 s (12 atoms, 256 k-points, light settings) to 21 s (24 atoms, 162 k-points, light settings) on 16 vCPUs, summing to 1.7 min.", "r²SCAN relaxation, 2 runs (spin-polarised): 6 s (6 atoms, 486 k-points, 4 steps) and 20 s (12 atoms, 224 k-points, 6 steps) on 16 vCPUs.", "r²SCAN single point with band energies (12 atoms, 486 k-points, bands at 215 k-points, spin-polarised): 50 s on 16 vCPUs (Intel Xeon).", "Together these used 57 vCPU-minutes."]}}